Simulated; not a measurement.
{"material": "amorphous Ga₀.₅Hf₀.₅O₁.₅N₀.₁₇ on GaN", "family": "amorphous insulators on GaN and silicon carbide", "design": {"channel": "GaN", "host": "Hf", "guest": "Ga", "share": 0.5, "nitrogen": 0.1}, "what": "one periodic stack of amorphous Ga₀.₅Hf₀.₅O₁.₅N₀.₁₇ and GaN(0001), with two interfaces", "formula": "Ga142Hf22H18N128O74", "method": "Quenched from the melt with the learned potential PET-MAD, and partly relaxed in r²SCAN with the channel's inner planes held. The barriers use this stack's line-up, HSE06 edges for the channel, and dielectric-dependent PBE0 edges for the vibrating glass. The channel is two mirrored halves, whose backs are capped with hydrogen and face each other across a gap.", "check_against_measurements": {"summary": "Barriers for holes were compared with 18 photoemission values from three groups, mostly of simple oxides on GaN. A change of insulator within one group's values was 0.63 eV off, against 1.03 eV for predicting no change, but among the metal oxides alone it was hardly better than predicting no change. Barriers for electrons failed the same check (1.6 eV off, no better than no change), and oxynitrides, the interface's own dipole and the other properties are unchecked.", "properties": {"barrier for holes": {"bar": "missed, with an error in a change of 0.63 eV, where 0.5 was allowed and predicting no change gives 1.03", "least_change_taken_as_resolved": "0.65 eV"}}, "failed": {"barrier for electrons": "an error in a change of 1.63 eV, against a bar of 0.50 and 1.60 for predicting no change"}}, "known_limit": "Against 12 measured cases on GaN and SiC, ten of this method's conduction edges were within about 0.8 eV, as often high as low. MgO's was about 3 eV too low, and that of an oxide of Al and Ti 1.5 eV too high. So a change in the barrier for electrons between insulators was no better than predicting none.", "caveats": ["By our own rule, a cell is partly crystallised if its cations' strongest Bragg peak is over half a perfect crystal's. Glassy ones have 0.15 to 0.4 of it, and some lie between.", "The hybrid's gaps of these glasses can miss those of real films by about 2 eV either way. Silica's is 9.9 eV against a measured 8.9 (Afanas'ev and Stesmans, 2000), and MgO's barriers on GaN are 2.3 eV for holes and 0.1 for electrons, against a measured 1.2 and 2.8 (Supardan and colleagues, 2019)."], "against_photoemission": "This very pair wasn't compared. In the check's Ga₂O₃ on GaN, the insulator's conduction edge over the channel's valence edge is 0.38 eV below one group's measured value, and the barrier for holes is within 0.1 eV of one group's measured value. In the check's HfO₂ on GaN, the barrier for holes is 0.31 eV above the median of 2 series of measurements (whose values span 1.3 eV). Nitrogen moves the valence edge, and this design may miss by another amount.", "quench_ps": 13.8, "partly_crystallised": false, "strongest_bragg_peak_of_the_cations": 0.25, "barriers_ev": {"electrons": 1.056, "holes": 0.833}, "r2scan_gap_at_one_k_point_ev": 1.491, "largest_force_left_ev_angstrom": 0.081, "structure_from_learned_potential": {"lattice_angstrom": [[9.567, 5.524, 0.0], [-9.567, 5.524, 0.0], [0.0, 0.0, 46.224]], "sites_fractional": [["Ga", 0.9931, 0.492, 0.6066], ["Ga", 0.1655, 0.8276, 0.6047], ["Ga", 0.9972, 0.001, 0.6072], ["Ga", 0.1603, 0.3266, 0.6101], ["Ga", 0.334, 0.6604, 0.6074], ["Ga", 0.3311, 0.1629, 0.6072], ["Ga", 0.5012, 0.4954, 0.6031], ["Ga", 0.662, 0.8265, 0.6086], ["Ga", 0.4957, 0.9946, 0.6079], ["Ga", 0.6654, 0.3294, 0.6067], ["Ga", 0.8354, 0.6671, 0.6059], ["Ga", 0.8293, 0.1577, 0.6079], ["N", 0.1648, 0.658, 0.5936], ["N", 0.3324, 0.9958, 0.5928], ["N", 0.1645, 0.1655, 0.5935], ["N", 0.3288, 0.4924, 0.5938], ["N", 0.4974, 0.8294, 0.5939], ["N", 0.4992, 0.3271, 0.592], ["N", 0.6675, 0.6673, 0.5922], ["N", 0.8273, 0.9924, 0.5939], ["N", 0.6637, 0.1604, 0.594], ["N", 0.8309, 0.4967, 0.5924], ["N", 0.0014, 0.8356, 0.593], ["N", 0.9955, 0.3249, 0.5936], ["Ga", 0.1665, 0.665, 0.5509], ["Ga", 0.334, 0.0002, 0.5508], ["Ga", 0.1666, 0.1672, 0.5513], ["Ga", 0.3315, 0.4984, 0.5511], ["Ga", 0.5, 0.8331, 0.5513], ["Ga", 0.5, 0.3318, 0.5503], ["Ga", 0.6675, 0.6679, 0.5504], ["Ga", 0.8324, 0.9989, 0.5512], ["Ga", 0.6665, 0.1658, 0.5513], ["Ga", 0.8329, 0.4994, 0.5506], ["Ga", 0.0001, 0.8342, 0.5507], ["Ga", 0.9998, 0.3317, 0.5513], ["N", 0.0, 0.5, 0.537], ["N", 0.1667, 0.8333, 0.537], ["N", 0.0, 0.0, 0.537], ["N", 0.1667, 0.3333, 0.537], ["N", 0.3333, 0.6667, 0.537], ["N", 0.3333, 0.1667, 0.537], ["N", 0.5, 0.5, 0.537], ["N", 0.6667, 0.8333, 0.537], ["N", 0.5, 0.0, 0.537], ["N", 0.6667, 0.3333, 0.537], ["N", 0.8333, 0.6667, 0.537], ["N", 0.8333, 0.1667, 0.537], ["Ga", 0.0, 0.5, 0.4946], ["Ga", 0.1667, 0.8333, 0.4946], ["Ga", 0.0, 0.0, 0.4946], ["Ga", 0.1667, 0.3333, 0.4946], ["Ga", 0.3333, 0.6667, 0.4946], ["Ga", 0.3333, 0.1667, 0.4946], ["Ga", 0.5, 0.5, 0.4946], ["Ga", 0.6667, 0.8333, 0.4946], ["Ga", 0.5, 0.0, 0.4946], ["Ga", 0.6667, 0.3333, 0.4946], ["Ga", 0.8333, 0.6667, 0.4946], ["Ga", 0.8333, 0.1667, 0.4946], ["N", 0.1667, 0.6667, 0.4808], ["N", 0.3333, 1.0, 0.4808], ["N", 0.1667, 0.1667, 0.4808], ["N", 0.3333, 0.5, 0.4808], ["N", 0.5, 0.8333, 0.4808], ["N", 0.5, 0.3333, 0.4808], ["N", 0.6667, 0.6667, 0.4808], ["N", 0.8333, 1.0, 0.4808], ["N", 0.6667, 0.1667, 0.4808], ["N", 0.8333, 0.5, 0.4808], ["N", 0.0, 0.8333, 0.4808], ["N", 1.0, 0.3333, 0.4808], ["Ga", 0.1667, 0.6667, 0.4384], ["Ga", 0.3333, 1.0, 0.4384], ["Ga", 0.1667, 0.1667, 0.4384], ["Ga", 0.3333, 0.5, 0.4384], ["Ga", 0.5, 0.8333, 0.4384], ["Ga", 0.5, 0.3333, 0.4384], ["Ga", 0.6667, 0.6667, 0.4384], ["Ga", 0.8333, 1.0, 0.4384], ["Ga", 0.6667, 0.1667, 0.4384], ["Ga", 0.8333, 0.5, 0.4384], ["Ga", 0.0, 0.8333, 0.4384], ["Ga", 1.0, 0.3333, 0.4384], ["N", 0.0, 0.5, 0.4246], ["N", 0.1667, 0.8333, 0.4246], ["N", 0.0, 0.0, 0.4246], ["N", 0.1667, 0.3333, 0.4246], ["N", 0.3333, 0.6667, 0.4246], ["N", 0.3333, 0.1667, 0.4246], ["N", 0.5, 0.5, 0.4246], ["N", 0.6667, 0.8333, 0.4246], ["N", 0.5, 0.0, 0.4246], ["N", 0.6667, 0.3333, 0.4246], ["N", 0.8333, 0.6667, 0.4246], ["N", 0.8333, 0.1667, 0.4246], ["Ga", 0.0, 0.5, 0.3822], ["Ga", 0.1667, 0.8333, 0.3822], ["Ga", 0.0, 0.0, 0.3822], ["Ga", 0.1667, 0.3333, 0.3822], ["Ga", 0.3333, 0.6667, 0.3822], ["Ga", 0.3333, 0.1667, 0.3822], ["Ga", 0.5, 0.5, 0.3822], ["Ga", 0.6667, 0.8333, 0.3822], ["Ga", 0.5, 0.0, 0.3822], ["Ga", 0.6667, 0.3333, 0.3822], ["Ga", 0.8333, 0.6667, 0.3822], ["Ga", 0.8333, 0.1667, 0.3822], ["N", 0.1667, 0.6667, 0.3684], ["N", 0.3333, 1.0, 0.3684], ["N", 0.1667, 0.1667, 0.3684], ["N", 0.3333, 0.5, 0.3684], ["N", 0.5, 0.8333, 0.3684], ["N", 0.5, 0.3333, 0.3684], ["N", 0.6667, 0.6667, 0.3684], ["N", 0.8333, 1.0, 0.3684], ["N", 0.6667, 0.1667, 0.3684], ["N", 0.8333, 0.5, 0.3684], ["N", 0.0, 0.8333, 0.3684], ["N", 1.0, 0.3333, 0.3684], ["H", 0.3333, 1.0, 0.3463], ["H", 0.1667, 0.1667, 0.3463], ["H", 0.3333, 0.5, 0.3463], ["H", 0.5, 0.8333, 0.3463], ["H", 0.6667, 0.6667, 0.3463], ["H", 0.6667, 0.1667, 0.3463], ["H", 0.8333, 0.5, 0.3463], ["H", 0.0, 0.8333, 0.3463], ["H", 1.0, 0.3333, 0.3463], ["Ga", 0.0034, 0.5027, 0.0041], ["Ga", 0.1669, 0.8322, 0.9968], ["Ga", 0.9973, 0.9987, 0.0011], ["Ga", 0.1638, 0.3361, 0.9995], ["Ga", 0.3353, 0.6744, 0.9983], ["Ga", 0.3273, 0.1655, 0.9984], ["Ga", 0.5006, 0.499, 0.998], ["Ga", 0.6679, 0.8398, 0.9993], ["Ga", 0.5007, 0.0017, 0.9999], ["Ga", 0.6698, 0.3328, 0.0012], ["Ga", 0.8336, 0.6658, 0.0005], ["Ga", 0.8346, 0.1685, 0.0025], ["N", 0.1707, 0.6728, 0.0145], ["N", 0.3308, 0.0006, 0.0122], ["N", 0.1643, 0.169, 0.0137], ["N", 0.3358, 0.5041, 0.0116], ["N", 0.5016, 0.8369, 0.0141], ["N", 0.4984, 0.3317, 0.0125], ["N", 0.6653, 0.6674, 0.0119], ["N", 0.8344, 0.0019, 0.0152], ["N", 0.666, 0.166, 0.0146], ["N", 0.833, 0.5001, 0.0152], ["N", 0.0011, 0.832, 0.0133], ["N", 0.0013, 0.3343, 0.0154], ["Ga", 0.1686, 0.6691, 0.0563], ["Ga", 0.3324, 0.9997, 0.0552], ["Ga", 0.1665, 0.1672, 0.0559], ["Ga", 0.3339, 0.5012, 0.0551], ["Ga", 0.5003, 0.8338, 0.0559], ["Ga", 0.4992, 0.3329, 0.0555], ["Ga", 0.6662, 0.6669, 0.0554], ["Ga", 0.8335, 0.9998, 0.0567], ["Ga", 0.6662, 0.1661, 0.0566], ["Ga", 0.833, 0.5, 0.0569], ["Ga", 0.001, 0.833, 0.0558], ["Ga", 0.0007, 0.3331, 0.0571], ["N", 0.0, 0.5, 0.07], ["N", 0.1667, 0.8333, 0.07], ["N", 0.0, 0.0, 0.07], ["N", 0.1667, 0.3333, 0.07], ["N", 0.3333, 0.6667, 0.07], ["N", 0.3333, 0.1667, 0.07], ["N", 0.5, 0.5, 0.07], ["N", 0.6667, 0.8333, 0.07], ["N", 0.5, 0.0, 0.07], ["N", 0.6667, 0.3333, 0.07], ["N", 0.8333, 0.6667, 0.07], ["N", 0.8333, 0.1667, 0.07], ["Ga", 0.0, 0.5, 0.1124], ["Ga", 0.1667, 0.8333, 0.1124], ["Ga", 0.0, 0.0, 0.1124], ["Ga", 0.1667, 0.3333, 0.1124], ["Ga", 0.3333, 0.6667, 0.1124], ["Ga", 0.3333, 0.1667, 0.1124], ["Ga", 0.5, 0.5, 0.1124], ["Ga", 0.6667, 0.8333, 0.1124], ["Ga", 0.5, 0.0, 0.1124], ["Ga", 0.6667, 0.3333, 0.1124], ["Ga", 0.8333, 0.6667, 0.1124], ["Ga", 0.8333, 0.1667, 0.1124], ["N", 0.1667, 0.6667, 0.1262], ["N", 0.3333, 1.0, 0.1262], ["N", 0.1667, 0.1667, 0.1262], ["N", 0.3333, 0.5, 0.1262], ["N", 0.5, 0.8333, 0.1262], ["N", 0.5, 0.3333, 0.1262], ["N", 0.6667, 0.6667, 0.1262], ["N", 0.8333, 1.0, 0.1262], ["N", 0.6667, 0.1667, 0.1262], ["N", 0.8333, 0.5, 0.1262], ["N", 0.0, 0.8333, 0.1262], ["N", 1.0, 0.3333, 0.1262], ["Ga", 0.1667, 0.6667, 0.1686], ["Ga", 0.3333, 1.0, 0.1686], ["Ga", 0.1667, 0.1667, 0.1686], ["Ga", 0.3333, 0.5, 0.1686], ["Ga", 0.5, 0.8333, 0.1686], ["Ga", 0.5, 0.3333, 0.1686], ["Ga", 0.6667, 0.6667, 0.1686], ["Ga", 0.8333, 1.0, 0.1686], ["Ga", 0.6667, 0.1667, 0.1686], ["Ga", 0.8333, 0.5, 0.1686], ["Ga", 0.0, 0.8333, 0.1686], ["Ga", 1.0, 0.3333, 0.1686], ["N", 0.0, 0.5, 0.1824], ["N", 0.1667, 0.8333, 0.1824], ["N", 0.0, 0.0, 0.1824], ["N", 0.1667, 0.3333, 0.1824], ["N", 0.3333, 0.6667, 0.1824], ["N", 0.3333, 0.1667, 0.1824], ["N", 0.5, 0.5, 0.1824], ["N", 0.6667, 0.8333, 0.1824], ["N", 0.5, 0.0, 0.1824], ["N", 0.6667, 0.3333, 0.1824], ["N", 0.8333, 0.6667, 0.1824], ["N", 0.8333, 0.1667, 0.1824], ["Ga", 0.0, 0.5, 0.2247], ["Ga", 0.1667, 0.8333, 0.2247], ["Ga", 0.0, 0.0, 0.2247], ["Ga", 0.1667, 0.3333, 0.2247], ["Ga", 0.3333, 0.6667, 0.2247], ["Ga", 0.3333, 0.1667, 0.2247], ["Ga", 0.5, 0.5, 0.2247], ["Ga", 0.6667, 0.8333, 0.2247], ["Ga", 0.5, 0.0, 0.2247], ["Ga", 0.6667, 0.3333, 0.2247], ["Ga", 0.8333, 0.6667, 0.2247], ["Ga", 0.8333, 0.1667, 0.2247], ["N", 0.1667, 0.6667, 0.2386], ["N", 0.3333, 1.0, 0.2386], ["N", 0.1667, 0.1667, 0.2386], ["N", 0.3333, 0.5, 0.2386], ["N", 0.5, 0.8333, 0.2386], ["N", 0.5, 0.3333, 0.2386], ["N", 0.6667, 0.6667, 0.2386], ["N", 0.8333, 1.0, 0.2386], ["N", 0.6667, 0.1667, 0.2386], ["N", 0.8333, 0.5, 0.2386], ["N", 0.0, 0.8333, 0.2386], ["N", 1.0, 0.3333, 0.2386], ["H", 0.3333, 1.0, 0.2607], ["H", 0.1667, 0.1667, 0.2607], ["H", 0.3333, 0.5, 0.2607], ["H", 0.5, 0.8333, 0.2607], ["H", 0.6667, 0.6667, 0.2607], ["H", 0.6667, 0.1667, 0.2607], ["H", 0.8333, 0.5, 0.2607], ["H", 0.0, 0.8333, 0.2607], ["H", 1.0, 0.3333, 0.2607], ["Hf", 0.2943, 0.7934, 0.6738], ["O", 0.5189, 0.4059, 0.8588], ["Ga", 0.4076, 0.4298, 0.791], ["O", 0.3083, 0.236, 0.7404], ["Ga", 0.4937, 0.166, 0.6646], ["N", 0.3166, 0.2362, 0.7969], ["O", 0.5306, 0.5828, 0.8138], ["Ga", 0.9602, 0.3278, 0.7342], ["O", 0.6876, 0.3319, 0.961], ["O", 0.1906, 0.6578, 0.8004], ["O", 0.8115, 0.1354, 0.6491], ["O", 0.2306, 0.8257, 0.747], ["Hf", 0.6509, 0.1727, 0.9315], ["Hf", 0.1056, 0.217, 0.8775], ["Hf", 0.0868, 0.9205, 0.669], ["Hf", 0.4035, 0.208, 0.8848], ["Ga", 0.5821, 0.7186, 0.748], ["O", 0.7388, 0.9092, 0.9028], ["Ga", 0.2275, 0.7829, 0.8337], ["O", 0.7391, 0.5985, 0.9002], ["O", 0.9409, 0.3914, 0.8049], ["O", 0.4639, 0.1574, 0.8465], ["Hf", 0.8125, 0.237, 0.8336], ["O", 0.4583, 0.8734, 0.7021], ["O", 0.3516, 0.7277, 0.9604], ["O", 0.9742, 0.116, 0.7968], ["O", 0.248, 0.9325, 0.6942], ["Hf", 0.8223, 0.8061, 0.8827], ["O", 0.5032, 0.0262, 0.9593], ["N", 0.3288, 0.152, 0.6477], ["O", 0.6022, 0.7237, 0.8654], ["O", 0.6788, 0.247, 0.8052], ["Ga", 0.9287, 0.829, 0.77], ["O", 0.6465, 0.3722, 0.7448], ["Hf", 0.5541, 0.8809, 0.8723], ["O", 0.3472, 0.6569, 0.6486], ["N", 0.1573, 0.8275, 0.9537], ["O", 0.9359, 0.6657, 0.7752], ["Ga", 0.7755, 0.7316, 0.7075], ["O", 0.3614, 0.7369, 0.8994], ["Ga", 0.7011, 0.5088, 0.6601], ["N", 0.1473, 0.3183, 0.6524], ["O", 0.6902, 0.8858, 0.9613], ["Ga", 0.0001, 0.6489, 0.944], ["O", 0.9957, 0.4937, 0.751], ["O", 0.0552, 0.2333, 0.7325], ["O", 0.8222, 0.8287, 0.8025], ["O", 0.0136, 0.2881, 0.8473], ["O", 0.5405, 0.0022, 0.9051], ["O", 0.3014, 0.026, 0.9082], ["Hf", 0.9949, 0.1504, 0.6847], ["Hf", 0.6455, 0.9607, 0.6792], ["O", 0.4979, 0.4654, 0.9558], ["Hf", 0.1278, 0.9834, 0.9318], ["O", 0.1277, 0.4079, 0.9009], ["O", 0.182, 0.6129, 0.6924], ["N", 0.6677, 0.3274, 0.649], ["Ga", 0.1051, 0.6728, 0.767], ["Ga", 0.4162, 0.8734, 0.7427], ["O", 0.1978, 0.9186, 0.8201], ["O", 0.0911, 0.9881, 0.7578], ["O", 0.2308, 0.1617, 0.8585], ["O", 0.6648, 0.1558, 0.6923], ["Ga", 0.2809, 0.2686, 0.6676], ["Ga", 0.8698, 0.9913, 0.8245], ["Hf", 0.4938, 0.3939, 0.7233], ["O", 0.7253, 0.0268, 0.8408], ["O", 0.7824, 0.2429, 0.7498], ["Ga", 0.1176, 0.4624, 0.6688], ["O", 0.9549, 0.3231, 0.6928], ["Hf", 0.36, 0.862, 0.9329], ["O", 0.2924, 0.5054, 0.8526], ["Ga", 0.2186, 0.5812, 0.8814], ["Ga", 0.4768, 0.5452, 0.8529], ["O", 0.1634, 0.351, 0.9586], ["Ga", 0.2952, 0.1052, 0.8243], ["Hf", 0.8978, 0.5582, 0.8742], ["O", 0.2206, 0.4105, 0.7884], ["O", 0.5328, 0.5061, 0.6424], ["Hf", 0.2689, 0.0413, 0.731], ["N", 0.6473, 0.5522, 0.6949], ["O", 0.601, 0.7543, 0.7055], ["O", 0.8382, 0.682, 0.8497], ["O", 0.5818, 0.2906, 0.911], ["O", 0.028, 0.5131, 0.9649], ["O", 0.3095, 0.3088, 0.904], ["O", 0.4085, 0.8399, 0.8451], ["Ga", 0.6039, 0.3324, 0.8324], ["O", 0.4859, 0.989, 0.6496], ["O", 0.9795, 0.9821, 0.9612], ["Hf", 0.6762, 0.4822, 0.9349], ["O", 0.9929, 0.0121, 0.6479], ["O", 0.9454, 0.994, 0.8597], ["O", 0.1619, 0.8132, 0.6449], ["O", 0.6984, 0.4792, 0.8048], ["O", 0.6321, 0.8137, 0.6493], ["O", 0.9858, 0.8326, 0.906], ["Hf", 0.4986, 0.6141, 0.6724], ["Hf", 0.1393, 0.1949, 0.7711], ["N", 0.0993, 0.6158, 0.8571], ["O", 0.4903, 0.524, 0.755], ["O", 0.956, 0.8173, 0.6991], ["O", 0.0366, 0.1078, 0.9136], ["O", 0.8178, 0.0051, 0.6993], ["O", 0.7704, 0.7686, 0.7466], ["O", 0.8451, 0.1877, 0.9621], ["O", 0.3684, 0.426, 0.6923], ["O", 0.8288, 0.2016, 0.912], ["O", 0.8458, 0.6681, 0.6451], ["Ga", 0.7276, 0.6492, 0.817], ["O", 0.8312, 0.6317, 0.9605], ["Hf", 0.8017, 0.414, 0.7758], ["Hf", 0.9939, 0.3704, 0.9334], ["Ga", 0.8104, 0.2945, 0.6649], ["O", 0.5036, 0.8072, 0.7638], ["O", 0.1503, 0.1078, 0.6939], ["Hf", 0.1383, 0.4715, 0.8197], ["Hf", 0.8417, 0.022, 0.9375], ["Ga", 0.6194, 0.1996, 0.7286], ["O", 0.7707, 0.3668, 0.8572], ["Ga", 0.3086, 0.3319, 0.9433], ["N", 0.9248, 0.5073, 0.9152], ["O", 0.2844, 0.1633, 0.9587], ["O", 0.4637, 0.212, 0.7025], ["O", 0.4569, 0.0585, 0.7454], ["O", 0.973, 0.4557, 0.6461]]}, "structure_after_r2scan": {"lattice_angstrom": [[9.567, 5.524, 0.0], [-9.567, 5.524, 0.0], [0.0, 0.0, 46.224]], "sites_fractional": [["Ga", 0.994, 0.4936, 0.6066], ["Ga", 0.1661, 0.829, 0.6049], ["Ga", 0.9979, 0.0024, 0.6074], ["Ga", 0.161, 0.3283, 0.6102], ["Ga", 0.335, 0.6626, 0.6075], ["Ga", 0.3314, 0.1641, 0.6074], ["Ga", 0.5016, 0.497, 0.6033], ["Ga", 0.6627, 0.8283, 0.6086], ["Ga", 0.4966, 0.9962, 0.608], ["Ga", 0.6661, 0.3313, 0.6069], ["Ga", 0.8357, 0.6682, 0.606], ["Ga", 0.8299, 0.1594, 0.6079], ["N", 0.1656, 0.6598, 0.5937], ["N", 0.3331, 0.9972, 0.5929], ["N", 0.1651, 0.167, 0.5936], ["N", 0.3297, 0.4945, 0.5938], ["N", 0.4982, 0.8313, 0.5938], ["N", 0.4997, 0.3288, 0.5921], ["N", 0.6679, 0.6687, 0.5923], ["N", 0.8283, 0.9941, 0.5939], ["N", 0.6645, 0.1622, 0.594], ["N", 0.8317, 0.498, 0.5924], ["N", 0.0021, 0.8369, 0.5931], ["N", 0.9962, 0.3264, 0.5936], ["Ga", 0.1666, 0.6652, 0.551], ["Ga", 0.3341, 0.0004, 0.5509], ["Ga", 0.1667, 0.1674, 0.5514], ["Ga", 0.3315, 0.4986, 0.5512], ["Ga", 0.5, 0.8334, 0.5513], ["Ga", 0.5001, 0.332, 0.5504], ["Ga", 0.6675, 0.6681, 0.5505], ["Ga", 0.8325, 0.9991, 0.5513], ["Ga", 0.6664, 0.166, 0.5514], ["Ga", 0.833, 0.4995, 0.5506], ["Ga", 0.0002, 0.8344, 0.5508], ["Ga", 0.9999, 0.3319, 0.5514], ["N", 0.0, 0.5, 0.537], ["N", 0.1667, 0.8333, 0.537], ["N", 0.0, 0.0, 0.537], ["N", 0.1667, 0.3333, 0.537], ["N", 0.3333, 0.6667, 0.537], ["N", 0.3333, 0.1667, 0.537], ["N", 0.5, 0.5, 0.537], ["N", 0.6667, 0.8333, 0.537], ["N", 0.5, 0.0, 0.537], ["N", 0.6667, 0.3333, 0.537], ["N", 0.8333, 0.6667, 0.537], ["N", 0.8333, 0.1667, 0.537], ["Ga", 0.0, 0.5, 0.4946], ["Ga", 0.1667, 0.8333, 0.4946], ["Ga", 0.0, 0.0, 0.4946], ["Ga", 0.1667, 0.3333, 0.4946], ["Ga", 0.3333, 0.6667, 0.4946], ["Ga", 0.3333, 0.1667, 0.4946], ["Ga", 0.5, 0.5, 0.4946], ["Ga", 0.6667, 0.8333, 0.4946], ["Ga", 0.5, 0.0, 0.4946], ["Ga", 0.6667, 0.3333, 0.4946], ["Ga", 0.8333, 0.6667, 0.4946], ["Ga", 0.8333, 0.1667, 0.4946], ["N", 0.1667, 0.6667, 0.4808], ["N", 0.3333, 1.0, 0.4808], ["N", 0.1667, 0.1667, 0.4808], ["N", 0.3333, 0.5, 0.4808], ["N", 0.5, 0.8333, 0.4808], ["N", 0.5, 0.3333, 0.4808], ["N", 0.6667, 0.6667, 0.4808], ["N", 0.8333, 1.0, 0.4808], ["N", 0.6667, 0.1667, 0.4808], ["N", 0.8333, 0.5, 0.4808], ["N", 0.0, 0.8333, 0.4808], ["N", 1.0, 0.3333, 0.4808], ["Ga", 0.1667, 0.6667, 0.4384], ["Ga", 0.3333, 1.0, 0.4384], ["Ga", 0.1667, 0.1667, 0.4384], ["Ga", 0.3333, 0.5, 0.4384], ["Ga", 0.5, 0.8333, 0.4384], ["Ga", 0.5, 0.3333, 0.4384], ["Ga", 0.6667, 0.6667, 0.4384], ["Ga", 0.8333, 1.0, 0.4384], ["Ga", 0.6667, 0.1667, 0.4384], ["Ga", 0.8333, 0.5, 0.4384], ["Ga", 0.0, 0.8333, 0.4384], ["Ga", 1.0, 0.3333, 0.4384], ["N", 0.0, 0.5, 0.4246], ["N", 0.1667, 0.8333, 0.4246], ["N", 0.0, 0.0, 0.4246], ["N", 0.1667, 0.3333, 0.4246], ["N", 0.3333, 0.6667, 0.4246], ["N", 0.3333, 0.1667, 0.4246], ["N", 0.5, 0.5, 0.4246], ["N", 0.6667, 0.8333, 0.4246], ["N", 0.5, 0.0, 0.4246], ["N", 0.6667, 0.3333, 0.4246], ["N", 0.8333, 0.6667, 0.4246], ["N", 0.8333, 0.1667, 0.4246], ["Ga", 0.0, 0.5, 0.3822], ["Ga", 0.1667, 0.8333, 0.3822], ["Ga", 0.0, 0.0, 0.3822], ["Ga", 0.1667, 0.3333, 0.3822], ["Ga", 0.3333, 0.6667, 0.3822], ["Ga", 0.3333, 0.1667, 0.3822], ["Ga", 0.5, 0.5, 0.3822], ["Ga", 0.6667, 0.8333, 0.3822], ["Ga", 0.5, 0.0, 0.3822], ["Ga", 0.6667, 0.3333, 0.3822], ["Ga", 0.8333, 0.6667, 0.3822], ["Ga", 0.8333, 0.1667, 0.3822], ["N", 0.1667, 0.6667, 0.3684], ["N", 0.3333, 1.0, 0.3684], ["N", 0.1667, 0.1667, 0.3684], ["N", 0.3333, 0.5, 0.3684], ["N", 0.5, 0.8333, 0.3684], ["N", 0.5, 0.3333, 0.3684], ["N", 0.6667, 0.6667, 0.3684], ["N", 0.8333, 1.0, 0.3684], ["N", 0.6667, 0.1667, 0.3684], ["N", 0.8333, 0.5, 0.3684], ["N", 0.0, 0.8333, 0.3684], ["N", 1.0, 0.3333, 0.3684], ["H", 0.3333, 1.0, 0.3463], ["H", 0.1667, 0.1667, 0.3463], ["H", 0.3333, 0.5, 0.3463], ["H", 0.5, 0.8333, 0.3463], ["H", 0.6667, 0.6667, 0.3463], ["H", 0.6667, 0.1667, 0.3463], ["H", 0.8333, 0.5, 0.3463], ["H", 0.0, 0.8333, 0.3463], ["H", 1.0, 0.3333, 0.3463], ["Ga", 0.0046, 0.5043, 0.0038], ["Ga", 0.1683, 0.8341, 0.9968], ["Ga", 0.9989, 0.0004, 0.0011], ["Ga", 0.1652, 0.3379, 0.9994], ["Ga", 0.3365, 0.6765, 0.9982], ["Ga", 0.3289, 0.1676, 0.9985], ["Ga", 0.5021, 0.5009, 0.9981], ["Ga", 0.6693, 0.8412, 0.9992], ["Ga", 0.5022, 0.0037, 0.9998], ["Ga", 0.6711, 0.3346, 0.0009], ["Ga", 0.835, 0.6674, 0.0006], ["Ga", 0.8364, 0.1703, 0.0023], ["N", 0.1717, 0.6743, 0.0145], ["N", 0.3325, 0.0025, 0.0122], ["N", 0.1657, 0.1708, 0.0138], ["N", 0.3372, 0.506, 0.0116], ["N", 0.5032, 0.8389, 0.014], ["N", 0.5, 0.3335, 0.0126], ["N", 0.6667, 0.6689, 0.012], ["N", 0.8361, 0.0037, 0.0152], ["N", 0.6677, 0.1678, 0.0144], ["N", 0.8343, 0.5015, 0.0152], ["N", 0.0025, 0.8337, 0.0133], ["N", 0.0029, 0.3364, 0.0153], ["Ga", 0.1687, 0.6692, 0.0562], ["Ga", 0.3326, 0.9999, 0.0551], ["Ga", 0.1665, 0.1674, 0.0559], ["Ga", 0.3341, 0.5014, 0.055], ["Ga", 0.5004, 0.8341, 0.0558], ["Ga", 0.4994, 0.333, 0.0555], ["Ga", 0.6663, 0.667, 0.0553], ["Ga", 0.8336, 0.0001, 0.0566], ["Ga", 0.6663, 0.1663, 0.0564], ["Ga", 0.8331, 0.5001, 0.0568], ["Ga", 0.0011, 0.8332, 0.0557], ["Ga", 0.0008, 0.3333, 0.057], ["N", 0.0, 0.5, 0.07], ["N", 0.1667, 0.8333, 0.07], ["N", 0.0, 0.0, 0.07], ["N", 0.1667, 0.3333, 0.07], ["N", 0.3333, 0.6667, 0.07], ["N", 0.3333, 0.1667, 0.07], ["N", 0.5, 0.5, 0.07], ["N", 0.6667, 0.8333, 0.07], ["N", 0.5, 0.0, 0.07], ["N", 0.6667, 0.3333, 0.07], ["N", 0.8333, 0.6667, 0.07], ["N", 0.8333, 0.1667, 0.07], ["Ga", 0.0, 0.5, 0.1124], ["Ga", 0.1667, 0.8333, 0.1124], ["Ga", 0.0, 0.0, 0.1124], ["Ga", 0.1667, 0.3333, 0.1124], ["Ga", 0.3333, 0.6667, 0.1124], ["Ga", 0.3333, 0.1667, 0.1124], ["Ga", 0.5, 0.5, 0.1124], ["Ga", 0.6667, 0.8333, 0.1124], ["Ga", 0.5, 0.0, 0.1124], ["Ga", 0.6667, 0.3333, 0.1124], ["Ga", 0.8333, 0.6667, 0.1124], ["Ga", 0.8333, 0.1667, 0.1124], ["N", 0.1667, 0.6667, 0.1262], ["N", 0.3333, 1.0, 0.1262], ["N", 0.1667, 0.1667, 0.1262], ["N", 0.3333, 0.5, 0.1262], ["N", 0.5, 0.8333, 0.1262], ["N", 0.5, 0.3333, 0.1262], ["N", 0.6667, 0.6667, 0.1262], ["N", 0.8333, 1.0, 0.1262], ["N", 0.6667, 0.1667, 0.1262], ["N", 0.8333, 0.5, 0.1262], ["N", 0.0, 0.8333, 0.1262], ["N", 1.0, 0.3333, 0.1262], ["Ga", 0.1667, 0.6667, 0.1686], ["Ga", 0.3333, 1.0, 0.1686], ["Ga", 0.1667, 0.1667, 0.1686], ["Ga", 0.3333, 0.5, 0.1686], ["Ga", 0.5, 0.8333, 0.1686], ["Ga", 0.5, 0.3333, 0.1686], ["Ga", 0.6667, 0.6667, 0.1686], ["Ga", 0.8333, 1.0, 0.1686], ["Ga", 0.6667, 0.1667, 0.1686], ["Ga", 0.8333, 0.5, 0.1686], ["Ga", 0.0, 0.8333, 0.1686], ["Ga", 1.0, 0.3333, 0.1686], ["N", 0.0, 0.5, 0.1824], ["N", 0.1667, 0.8333, 0.1824], ["N", 0.0, 0.0, 0.1824], ["N", 0.1667, 0.3333, 0.1824], ["N", 0.3333, 0.6667, 0.1824], ["N", 0.3333, 0.1667, 0.1824], ["N", 0.5, 0.5, 0.1824], ["N", 0.6667, 0.8333, 0.1824], ["N", 0.5, 0.0, 0.1824], ["N", 0.6667, 0.3333, 0.1824], ["N", 0.8333, 0.6667, 0.1824], ["N", 0.8333, 0.1667, 0.1824], ["Ga", 0.0, 0.5, 0.2247], ["Ga", 0.1667, 0.8333, 0.2247], ["Ga", 0.0, 0.0, 0.2247], ["Ga", 0.1667, 0.3333, 0.2247], ["Ga", 0.3333, 0.6667, 0.2247], ["Ga", 0.3333, 0.1667, 0.2247], ["Ga", 0.5, 0.5, 0.2247], ["Ga", 0.6667, 0.8333, 0.2247], ["Ga", 0.5, 0.0, 0.2247], ["Ga", 0.6667, 0.3333, 0.2247], ["Ga", 0.8333, 0.6667, 0.2247], ["Ga", 0.8333, 0.1667, 0.2247], ["N", 0.1667, 0.6667, 0.2386], ["N", 0.3333, 1.0, 0.2386], ["N", 0.1667, 0.1667, 0.2386], ["N", 0.3333, 0.5, 0.2386], ["N", 0.5, 0.8333, 0.2386], ["N", 0.5, 0.3333, 0.2386], ["N", 0.6667, 0.6667, 0.2386], ["N", 0.8333, 1.0, 0.2386], ["N", 0.6667, 0.1667, 0.2386], ["N", 0.8333, 0.5, 0.2386], ["N", 0.0, 0.8333, 0.2386], ["N", 1.0, 0.3333, 0.2386], ["H", 0.3333, 1.0, 0.2607], ["H", 0.1667, 0.1667, 0.2607], ["H", 0.3333, 0.5, 0.2607], ["H", 0.5, 0.8333, 0.2607], ["H", 0.6667, 0.6667, 0.2607], ["H", 0.6667, 0.1667, 0.2607], ["H", 0.8333, 0.5, 0.2607], ["H", 0.0, 0.8333, 0.2607], ["H", 1.0, 0.3333, 0.2607], ["Hf", 0.2973, 0.7987, 0.6743], ["O", 0.5233, 0.4109, 0.8588], ["Ga", 0.4089, 0.4364, 0.7909], ["O", 0.3114, 0.241, 0.7411], ["Ga", 0.495, 0.1688, 0.6648], ["N", 0.3178, 0.2433, 0.7977], ["O", 0.5345, 0.588, 0.8137], ["Ga", 0.9657, 0.337, 0.7341], ["O", 0.6893, 0.3347, 0.961], ["O", 0.1936, 0.6634, 0.8003], ["O", 0.8119, 0.1391, 0.649], ["O", 0.2362, 0.8348, 0.7476], ["Hf", 0.6518, 0.1765, 0.931], ["Hf", 0.1067, 0.2205, 0.8772], ["Hf", 0.0913, 0.9268, 0.6691], ["Hf", 0.4067, 0.2134, 0.8848], ["Ga", 0.5858, 0.7243, 0.7479], ["O", 0.7431, 0.9134, 0.9028], ["Ga", 0.2311, 0.7879, 0.8334], ["O", 0.7425, 0.6069, 0.9008], ["O", 0.9451, 0.3968, 0.8042], ["O", 0.4671, 0.1626, 0.8465], ["Hf", 0.8159, 0.2418, 0.8326], ["O", 0.4611, 0.8786, 0.7024], ["O", 0.3527, 0.7316, 0.9605], ["O", 0.9752, 0.1228, 0.7967], ["O", 0.2509, 0.9371, 0.6945], ["Hf", 0.8257, 0.8099, 0.8827], ["O", 0.5063, 0.0296, 0.9593], ["N", 0.3292, 0.1542, 0.6479], ["O", 0.6058, 0.7286, 0.8652], ["O", 0.682, 0.2531, 0.8046], ["Ga", 0.9317, 0.8348, 0.7703], ["O", 0.6504, 0.3795, 0.7446], ["Hf", 0.5573, 0.8852, 0.872], ["O", 0.3493, 0.6611, 0.6487], ["N", 0.1597, 0.8321, 0.9539], ["O", 0.9392, 0.6714, 0.7752], ["Ga", 0.7793, 0.7364, 0.7077], ["O", 0.3652, 0.7407, 0.8996], ["Ga", 0.7002, 0.5111, 0.6602], ["N", 0.1495, 0.3225, 0.6525], ["O", 0.6931, 0.8866, 0.9614], ["Ga", 0.0017, 0.6537, 0.9438], ["O", 0.9999, 0.5026, 0.7504], ["O", 0.0588, 0.2402, 0.7324], ["O", 0.8271, 0.8347, 0.803], ["O", 0.0161, 0.2939, 0.8471], ["O", 0.5439, 0.0063, 0.9049], ["O", 0.3064, 0.0322, 0.9087], ["Hf", 0.9984, 0.1568, 0.6853], ["Hf", 0.6485, 0.9651, 0.6793], ["O", 0.5008, 0.4686, 0.9561], ["Hf", 0.131, 0.9886, 0.9316], ["O", 0.1294, 0.4127, 0.9008], ["O", 0.1865, 0.6176, 0.6926], ["N", 0.6684, 0.3301, 0.6491], ["Ga", 0.1088, 0.6795, 0.7669], ["Ga", 0.4215, 0.8814, 0.7432], ["O", 0.1992, 0.9235, 0.8206], ["O", 0.0943, 0.9942, 0.7583], ["O", 0.2334, 0.1662, 0.8588], ["O", 0.6675, 0.1602, 0.6925], ["Ga", 0.2839, 0.2738, 0.6678], ["Ga", 0.873, 0.9977, 0.8246], ["Hf", 0.4955, 0.3985, 0.7237], ["O", 0.7279, 0.032, 0.8409], ["O", 0.7879, 0.2512, 0.7496], ["Ga", 0.1205, 0.4677, 0.6687], ["O", 0.958, 0.3288, 0.6927], ["Hf", 0.3627, 0.8663, 0.9329], ["O", 0.2956, 0.509, 0.8525], ["Ga", 0.2235, 0.5857, 0.8813], ["Ga", 0.4804, 0.5498, 0.8527], ["O", 0.1659, 0.3541, 0.9588], ["Ga", 0.2974, 0.1107, 0.8244], ["Hf", 0.9026, 0.5625, 0.8735], ["O", 0.2222, 0.4162, 0.7879], ["O", 0.5317, 0.5083, 0.6427], ["Hf", 0.2726, 0.0468, 0.7313], ["N", 0.649, 0.5573, 0.6951], ["O", 0.6033, 0.7591, 0.7056], ["O", 0.8415, 0.6861, 0.8498], ["O", 0.5847, 0.2966, 0.9108], ["O", 0.0274, 0.5156, 0.9648], ["O", 0.3134, 0.314, 0.9041], ["O", 0.4114, 0.8438, 0.845], ["Ga", 0.6072, 0.3369, 0.8321], ["O", 0.4873, 0.9917, 0.6496], ["O", 0.9829, 0.9854, 0.9613], ["Hf", 0.6789, 0.4867, 0.9347], ["O", 0.9962, 0.0161, 0.6479], ["O", 0.9486, 0.001, 0.8599], ["O", 0.1657, 0.8188, 0.6451], ["O", 0.7044, 0.4858, 0.8051], ["O", 0.6343, 0.8181, 0.6493], ["O", 0.9903, 0.8382, 0.9059], ["Hf", 0.5002, 0.6184, 0.6727], ["Hf", 0.1415, 0.2009, 0.7712], ["N", 0.1036, 0.6196, 0.8569], ["O", 0.4919, 0.5298, 0.7549], ["O", 0.9597, 0.8227, 0.699], ["O", 0.0406, 0.1138, 0.9139], ["O", 0.8214, 0.0098, 0.6992], ["O", 0.7737, 0.7731, 0.7467], ["O", 0.8491, 0.1893, 0.9621], ["O", 0.3701, 0.4312, 0.6926], ["O", 0.8307, 0.2071, 0.912], ["O", 0.8449, 0.6692, 0.6451], ["Ga", 0.7311, 0.6546, 0.8171], ["O", 0.8327, 0.6354, 0.9607], ["Hf", 0.8068, 0.4227, 0.7757], ["Hf", 0.9958, 0.374, 0.9331], ["Ga", 0.8121, 0.2984, 0.6649], ["O", 0.5086, 0.8138, 0.7639], ["O", 0.1536, 0.1136, 0.6942], ["Hf", 0.141, 0.4768, 0.8195], ["Hf", 0.8443, 0.0244, 0.9377], ["Ga", 0.6244, 0.2072, 0.7288], ["O", 0.7758, 0.371, 0.8569], ["Ga", 0.3115, 0.3361, 0.9433], ["N", 0.9255, 0.5121, 0.915], ["O", 0.2872, 0.1676, 0.9589], ["O", 0.4657, 0.2176, 0.7024], ["O", 0.4622, 0.0662, 0.7455], ["O", 0.975, 0.4596, 0.646]]}, "definitions": "The barrier for holes is the channel's valence edge less the insulator's, and that for electrons is the insulator's conduction edge less the channel's. By our own rule, the glass's valence edge passes over one filled level for every 20 anions, which in oxides usually puts it 0.2 to 0.7 eV under the highest, and with nitrogen can put it further. Its conduction edge passes over up to as many empty levels that are spread over fewer than ten atoms.", "run_times": ["r²SCAN and HSE06 on the channel's crystal (4 atoms): 11 s on 16 vCPUs (Intel Xeon).", "melt, quench and vibrations of the glass with PET-MAD, 6 runs (112 atoms): 1,540 to 2,683 s each on 4 vCPUs (AMD EPYC, Intel Xeon).", "r²SCAN relaxation of the glass in the DFT code, 6 runs (112 atoms): 340 to 745 s each on 16 vCPUs (AMD EPYC, Intel Xeon).", "levels of the glass in the DFT code, once with HSE06 and twice with dielectric-dependent PBE0, 6 runs (112 atoms): 468 to 1,020 s each on 16 vCPUs (AMD EPYC).", "melt and quench of the insulator on the channel with PET-MAD, 10 runs (294 atoms): 734 to 3,215 s each on 16 vCPUs (AMD EPYC, Intel Xeon).", "r²SCAN relaxation of the stack in the DFT code, 10 runs (384 atoms): 381 to 881 s each on 16 vCPUs (AMD EPYC, Intel Xeon)."]}